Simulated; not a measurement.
{"material": "RuZn₃ on 6H-SiC(0001)", "family": "contacts to silicon carbide", "design": {"semiconductor": "6H-SiC", "face": "(0001)", "contact": "RuZn3"}, "name": "RuZn₃ on 6H-SiC(0001)", "semiconductor": "6H-SiC", "semiconductor_face": "(0001)", "contact": "RuZn3", "contact_structure": "relaxed from COD 7007706", "contact_space_group": "I4/mmm", "spin": "none, so any magnetic order is left out", "terminating_element": null, "segregated_element": null, "method": "Periodic cells of alternating semiconductor and contact, each with two interfaces and its own orientation of the contact, which takes the strain. The learned potential PET-MAD chose each cell's endings and arrangement. Our DFT code then relaxed all but the semiconductor's middle in r²SCAN (PAW, 480 eV). A barrier joins r²SCAN's Fermi level to the bulk's HSE06 band edges through the electrostatic potential in that middle, with spin–orbit coupling in the valence edge. It is the named face's, and the interface energy is the mean of that face's and the opposite one's. The interface energy is against the bulk semiconductor and the strained contact, whose strain energy is the learned potential's, at the chemical potentials given, which are in the middle of any range that is left free, and against the pure element for any added atoms. That with no reservoir has each cell at the potentials that favour it least, of those that the two crystals allow. A relaxation has settled once its forces are under 0.12 eV/Å and the next step promises under 0.03 eV, or once they are under 0.35 eV/Å and two steps have gained under 0.03 eV.", "check_against_measurements": {"summary": "This method failed its comparison with measurements on such contacts. Against 8 published barriers of cleanly laid or reacted contacts on bare 6H-SiC, it was 0.39 eV off (root mean square), and 0.18 eV too high on average. Seven more, on oxygen-covered 3C-SiC, were 0.71 eV too low. Over all 15, the difference between two contacts was 0.51 eV off, which is worse than the 0.41 eV of predicting none, and had the right sign in only 12 of 23 pairs that differ by 0.2 eV or more. Most compounds, and interface energies, are unchecked. The calculated gaps are 0.11 to 0.14 eV under the measured ones in Hara's thesis (Kyoto University). So these values are this method's, and aren't known to be a real contact's.", "properties": {}}, "notes": ["with one cell, the barrier is that of the arrangement found, and another search could give a different one", "on this polar face the barrier is rough, as the potential's slope in the semiconductor's middle is followed in a straight line to the face", "every interface is clean and at 0 K; the search lets the outer 3 to 4 Å of each crystal mix, which for a reactive metal can take up most or all of the contact, as that may be only 11 Å thick", "the search is short and can miss the lowest arrangement, and the barriers have no image lowering or band bending", "the k-mesh is shifted to leave out the zone's centre, so states at a band's very edge aren't sampled; a negative barrier means that the Fermi level lies in the band, and its size is rough", "VASP supplied the band edges' small steps from the k-mesh to the true extrema, and the spin–orbit shift", "the search could add or remove outer atoms, so the element that meets the contact needn't be the one that usually ends this face"], "electron_barrier_eV": 1.6, "hole_barrier_eV": 1.31, "hse06_band_gap_eV": 2.91, "interface_energy_J_per_m2": 1.31, "interface_energy_with_no_reservoir_J_per_m2": 1.66, "values_are": "means over the cells", "cells_without_a_result": 0, "barrier_standard_error_eV": 0.27, "barrier_standard_error_is": "from the 0.27 eV by which such a contact's cells usually scatter", "chemical_potentials_against_the_elements_eV": {"Si": -0.36, "C": -0.36, "Ru": -0.34, "Zn": -0.11}, "cells": [{"contact_face": "(001)", "contact_strains_percent": [0.7, -3.1], "area_angstrom2": 41.0, "formula": "C45Ru15Si50Zn45", "electron_barrier_eV": 1.6, "hole_barrier_eV": 1.31, "interface_energy_J_per_m2": 1.31, "rough_electron_barrier_at_the_opposite_face_eV": 0.89, "k_mesh": [6, 4, 1], "largest_force_eV_per_angstrom": 0.081, "relaxation_settled": true, "thickest_mixed_layer_angstrom": 0.0, "contact_atoms": 60, "contact_atoms_over_3.6_angstrom_from_the_semiconductors": 48, "structure_from_the_learned_potential": {"lattice_angstrom": [[0.0, 5.329, 0.0], [-7.692, -2.664, 0.0], [-0.261, 0.819, 44.49]], "species": ["Zn", "Zn", "Zn", "Zn", "Zn", "Zn", "Zn", "Zn", "Zn", "Ru", "Ru", "Ru", "Si", "Si", "Si", "Si", "Si", "C", "C", "C", "C", "C", "Si", "Si", "Si", "Si", "Si", "C", "C", "C", "C", "C", "Si", "Si", "Si", "Si", "Si", "C", "C", "C", "C", "C", "Si", "Si", "Si", "Si", "Si", "C", "C", "C", "C", "C", "Si", "Si", "Si", "Si", "Si", "C", "C", "C", "C", "C", "Si", "Si", "Si", "Si", "Si", "C", "C", "C", "C", "C", "Si", "Si", "Si", "Si", "Si", "C", "C", "C", "C", "C", "Si", "Si", "Si", "Si", "Si", "C", "C", "C", "C", "C", "Si", "Si", "Si", "Si", "Si", "C", "C", "C", "C", "C", "Si", "Si", "Si", "Si", "Si", "Zn", "Zn", "Zn", "Zn", "Zn", "Zn", "Zn", "Zn", "Zn", "Ru", "Ru", "Ru", "Zn", "Zn", "Zn", "Zn", "Zn", "Zn", "Ru", "Ru", "Ru", "Zn", "Zn", "Zn", "Zn", "Zn", "Zn", "Zn", "Zn", "Zn", "Zn", "Zn", "Zn", "Ru", "Ru", "Ru", "Zn", "Zn", "Zn", "Zn", "Zn", "Zn", "Ru", "Ru", "Ru", "Zn", "Zn", "Zn"], "cartesian_positions_angstrom": [[-1.518, 3.521, -16.271], [-6.688, 0.778, -16.154], [-4.045, 3.64, -16.152], [-6.676, -1.966, -16.083], [-4.061, 1.051, -16.079], [-1.525, 0.861, -16.056], [-5.373, -0.456, -14.491], [-2.566, 2.663, -14.167], [-0.493, 4.422, -14.165], [-0.131, 1.686, -13.822], [-2.931, 0.063, -13.8], [-5.377, 2.212, -13.656], [-7.038, 0.716, -12.324], [-3.705, 3.681, -12.318], [-1.539, 0.916, -12.242], [-6.146, -1.536, -12.142], [-4.613, 0.62, -12.141], [-7.633, 0.892, -10.48], [-3.134, 3.533, -10.465], [-1.535, 0.906, -10.404], [-4.586, 0.876, -10.302], [-6.182, -1.778, -10.3], [-1.539, 4.417, -9.875], [-3.081, 1.787, -9.752], [-0.003, 1.798, -9.741], [-6.142, 1.776, -9.727], [-4.624, -0.9, -9.693], [-1.539, 4.432, -7.948], [-3.07, 1.784, -7.873], [-0.01, 1.788, -7.868], [-6.156, 1.771, -7.855], [-4.613, -0.898, -7.833], [-0.011, -0.002, -7.252], [-3.066, -0.002, -7.247], [-1.541, 2.675, -7.239], [-6.157, -0.002, -7.216], [-4.614, 2.657, -7.214], [-6.156, -0.003, -5.335], [-3.07, 0.0, -5.354], [-4.616, 2.659, -5.334], [-0.008, -0.0, -5.357], [-1.541, 2.672, -5.349], [-0.004, 1.776, -4.718], [-4.611, -0.889, -4.716], [-6.159, 1.776, -4.715], [-1.538, 4.443, -4.715], [-3.074, 1.775, -4.716], [0.0, 1.776, -2.831], [-4.615, -0.888, -2.831], [-6.153, 1.776, -2.831], [-1.538, 4.441, -2.831], [-3.077, 1.776, -2.831], [-1.538, 0.888, -2.204], [-6.153, -1.776, -2.204], [0.0, 3.553, -2.204], [-3.077, 3.553, -2.204], [-4.615, 0.888, -2.204], [-1.538, 0.888, -0.317], [-6.153, -1.776, -0.317], [0.0, 3.553, -0.317], [-3.077, 3.553, -0.317], [-4.615, 0.888, -0.317], [-6.153, 0.0, 0.314], [-3.077, 0.0, 0.314], [-4.615, 2.664, 0.314], [0.0, 0.0, 0.314], [-1.538, 2.664, 0.314], [-6.153, 0.0, 2.206], [-3.077, 0.0, 2.206], [-4.615, 2.664, 2.206], [0.0, 0.0, 2.206], [-1.538, 2.664, 2.206], [-1.538, 0.888, 2.831], [-6.153, -1.776, 2.831], [0.0, 3.553, 2.831], [-3.077, 3.553, 2.831], [-4.615, 0.888, 2.831], [-1.539, 0.889, 4.72], [-6.153, -1.776, 4.72], [-0.0, 3.554, 4.719], [-3.077, 3.553, 4.719], [-4.614, 0.889, 4.72], [-0.0, 1.777, 5.348], [-4.614, -0.888, 5.348], [-6.153, 1.777, 5.348], [-1.539, 4.441, 5.349], [-3.077, 1.778, 5.35], [-4.614, -0.888, 7.236], [-1.54, 4.442, 7.237], [-7.692, -0.886, 7.236], [-6.153, 1.778, 7.237], [-3.077, 1.781, 7.241], [-7.692, 2.665, 7.867], [-3.077, 0.004, 7.868], [-6.153, 0.0, 7.867], [-1.536, 2.666, 7.873], [-4.617, 2.667, 7.874], [-0.006, 5.322, 9.753], [-6.15, -0.007, 9.753], [-3.078, 0.006, 9.756], [-1.532, 2.666, 9.773], [-4.625, 2.665, 9.775], [-7.684, -0.91, 10.416], [-1.543, 4.448, 10.414], [-4.612, -0.88, 10.415], [-3.077, 1.774, 10.419], [-6.164, 1.754, 10.417], [-1.834, 1.692, 12.767], [-4.304, 1.689, 12.767], [-7.001, -0.992, 12.818], [-6.827, 1.676, 12.821], [-1.748, 4.374, 12.834], [-4.388, -0.955, 12.834], [-3.068, 2.982, 14.697], [-0.505, 0.37, 14.713], [-5.63, 0.375, 14.713], [-0.509, 3.051, 14.818], [-5.626, 3.058, 14.82], [-3.066, 0.284, 14.848], [-6.914, -0.968, 16.672], [-4.346, 1.688, 16.664], [-1.78, 4.345, 16.692], [-6.908, 1.694, 16.672], [-4.351, -0.983, 16.693], [-1.785, 1.684, 16.666], [-0.499, 3.01, 18.511], [-5.632, 3.01, 18.509], [-3.065, 0.37, 18.511], [-5.63, 0.35, 18.675], [-3.067, 3.029, 18.675], [-0.504, 0.35, 18.673], [-6.916, 1.686, 20.57], [-4.348, -0.974, 20.569], [-1.786, 1.692, 20.571], [-6.914, -0.98, 20.57], [-4.349, 1.692, 20.568], [-1.786, 4.358, 20.572], [-0.505, 3.013, 22.462], [-5.631, 3.016, 22.46], [-3.066, 0.362, 22.462], [-5.63, 0.35, 22.62], [-3.07, 3.02, 22.634], [-0.498, 0.355, 22.635], [-1.782, 1.687, 24.484], [-6.903, 1.652, 24.454], [-4.353, -0.94, 24.456], [-1.783, 4.35, 24.439], [-6.906, -1.006, 24.481], [-4.351, 1.715, 24.479], [-3.076, 3.143, 26.301], [-0.489, 0.223, 26.301], [-5.627, 0.359, 26.324], [-0.506, 2.879, 26.444], [-5.63, 3.023, 26.457], [-3.059, 0.488, 26.445]]}, "structure_relaxed_in_r2scan": {"lattice_angstrom": [[0.0, 5.329, 0.0], [-7.692, -2.664, 0.0], [-0.261, 0.822, 44.451]], "species": ["Zn", "Zn", "Zn", "Zn", "Zn", "Zn", "Zn", "Zn", "Zn", "Ru", "Ru", "Ru", "Si", "Si", "Si", "Si", "Si", "C", "C", "C", "C", "C", "Si", "Si", "Si", "Si", "Si", "C", "C", "C", "C", "C", "Si", "Si", "Si", "Si", "Si", "C", "C", "C", "C", "C", "Si", "Si", "Si", "Si", "Si", "C", "C", "C", "C", "C", "Si", "Si", "Si", "Si", "Si", "C", "C", "C", "C", "C", "Si", "Si", "Si", "Si", "Si", "C", "C", "C", "C", "C", "Si", "Si", "Si", "Si", "Si", "C", "C", "C", "C", "C", "Si", "Si", "Si", "Si", "Si", "C", "C", "C", "C", "C", "Si", "Si", "Si", "Si", "Si", "C", "C", "C", "C", "C", "Si", "Si", "Si", "Si", "Si", "Zn", "Zn", "Zn", "Zn", "Zn", "Zn", "Zn", "Zn", "Zn", "Ru", "Ru", "Ru", "Zn", "Zn", "Zn", "Zn", "Zn", "Zn", "Ru", "Ru", "Ru", "Zn", "Zn", "Zn", "Zn", "Zn", "Zn", "Zn", "Zn", "Zn", "Zn", "Zn", "Zn", "Ru", "Ru", "Ru", "Zn", "Zn", "Zn", "Zn", "Zn", "Zn", "Ru", "Ru", "Ru", "Zn", "Zn", "Zn"], "cartesian_positions_angstrom": [[-1.52, 3.527, -16.229], [-6.687, 0.8, -16.15], [-4.049, 3.604, -16.155], [-6.676, -1.944, -16.076], [-4.062, 1.019, -16.072], [-1.525, 0.866, -16.013], [-5.368, -0.465, -14.502], [-2.588, 2.618, -14.16], [-0.464, 4.472, -14.158], [-0.106, 1.746, -13.824], [-2.948, 0.005, -13.806], [-5.381, 2.201, -13.659], [-7.039, 0.734, -12.316], [-3.705, 3.659, -12.309], [-1.542, 0.921, -12.279], [-6.143, -1.536, -12.149], [-4.603, 0.613, -12.149], [-7.634, 0.896, -10.468], [-3.138, 3.531, -10.451], [-1.537, 0.907, -10.418], [-4.589, 0.872, -10.299], [-6.182, -1.778, -10.297], [-1.542, 4.421, -9.877], [-3.078, 1.782, -9.757], [-0.005, 1.795, -9.748], [-6.143, 1.776, -9.727], [-4.626, -0.899, -9.691], [-1.539, 4.435, -7.942], [-3.067, 1.784, -7.872], [-0.01, 1.79, -7.869], [-6.153, 1.772, -7.852], [-4.613, -0.897, -7.83], [-0.01, 0.0, -7.255], [-3.064, 0.001, -7.249], [-1.539, 2.676, -7.241], [-6.157, -0.002, -7.219], [-4.612, 2.656, -7.218], [-6.155, -0.003, -5.336], [-3.069, -0.0, -5.353], [-4.614, 2.658, -5.335], [-0.006, -0.001, -5.357], [-1.538, 2.672, -5.349], [-0.003, 1.775, -4.718], [-4.611, -0.889, -4.717], [-6.157, 1.775, -4.716], [-1.537, 4.442, -4.715], [-3.073, 1.776, -4.716], [0.0, 1.776, -2.831], [-4.615, -0.888, -2.831], [-6.153, 1.776, -2.831], [-1.538, 4.441, -2.831], [-3.077, 1.776, -2.831], [-1.538, 0.888, -2.204], [-6.153, -1.776, -2.204], [0.0, 3.553, -2.204], [-3.077, 3.553, -2.204], [-4.615, 0.888, -2.204], [-1.538, 0.888, -0.317], [-6.153, -1.776, -0.317], [0.0, 3.553, -0.317], [-3.077, 3.553, -0.317], [-4.615, 0.888, -0.317], [-6.153, 0.0, 0.314], [-3.077, 0.0, 0.314], [-4.615, 2.664, 0.314], [0.0, 0.0, 0.314], [-1.538, 2.664, 0.314], [-6.153, 0.0, 2.206], [-3.077, 0.0, 2.206], [-4.615, 2.664, 2.206], [0.0, 0.0, 2.206], [-1.538, 2.664, 2.206], [-1.538, 0.888, 2.831], [-6.153, -1.776, 2.831], [0.0, 3.553, 2.831], [-3.077, 3.553, 2.831], [-4.615, 0.888, 2.831], [-1.54, 0.887, 4.717], [-6.154, -1.776, 4.716], [0.0, 3.553, 4.715], [-3.078, 3.551, 4.714], [-4.614, 0.887, 4.717], [-0.002, 1.777, 5.345], [-4.615, -0.891, 5.346], [-6.152, 1.776, 5.346], [-1.54, 4.439, 5.345], [-3.077, 1.777, 5.35], [-4.613, -0.891, 7.232], [-1.542, 4.439, 7.229], [-7.693, -0.888, 7.229], [-6.152, 1.776, 7.231], [-3.078, 1.779, 7.242], [-7.695, 2.661, 7.857], [-3.077, 0.001, 7.867], [-6.151, -0.003, 7.859], [-1.535, 2.666, 7.873], [-4.619, 2.665, 7.877], [-0.009, 5.318, 9.739], [-6.146, -0.012, 9.743], [-3.076, 0.002, 9.757], [-1.527, 2.664, 9.785], [-4.627, 2.662, 9.792], [-7.668, -0.92, 10.401], [-1.541, 4.452, 10.415], [-4.61, -0.876, 10.418], [-3.074, 1.77, 10.412], [-6.182, 1.746, 10.404], [-1.833, 1.695, 12.777], [-4.285, 1.702, 12.795], [-7.002, -0.999, 12.792], [-6.814, 1.663, 12.792], [-1.747, 4.386, 12.832], [-4.384, -0.937, 12.835], [-3.061, 3.086, 14.687], [-0.5, 0.328, 14.699], [-5.623, 0.334, 14.698], [-0.495, 2.986, 14.791], [-5.632, 3.002, 14.798], [-3.057, 0.42, 14.838], [-6.917, -0.958, 16.687], [-4.342, 1.68, 16.699], [-1.776, 4.355, 16.638], [-6.904, 1.702, 16.661], [-4.351, -0.99, 16.645], [-1.782, 1.702, 16.712], [-0.497, 3.143, 18.518], [-5.629, 3.05, 18.507], [-3.067, 0.213, 18.516], [-5.626, 0.376, 18.674], [-3.061, 2.916, 18.684], [-0.507, 0.447, 18.68], [-6.912, 1.759, 20.57], [-4.345, -1.033, 20.568], [-1.781, 1.68, 20.573], [-6.907, -0.907, 20.57], [-4.348, 1.631, 20.571], [-1.783, 4.346, 20.567], [-0.505, 3.114, 22.451], [-5.626, 3.033, 22.455], [-3.059, 0.253, 22.451], [-5.627, 0.372, 22.627], [-3.069, 2.875, 22.621], [-0.494, 0.488, 22.626], [-1.782, 1.685, 24.512], [-6.909, 1.698, 24.436], [-4.347, -0.98, 24.432], [-1.784, 4.348, 24.402], [-6.903, -0.967, 24.493], [-4.352, 1.687, 24.498], [-3.074, 3.137, 26.331], [-0.494, 0.236, 26.33], [-5.628, 0.363, 26.345], [-0.509, 2.902, 26.441], [-5.63, 3.027, 26.44], [-3.056, 0.472, 26.442]]}}], "notes_on_the_results": {"notes": ["the search could add or remove atoms at the chemical potentials given, as if from a reservoir, and the interface energy includes what that gained; had the two crystals been their only source, with pure elements left over, the same cells would give 1.66 J/m², or less if those elements reacted in turn"]}, "run_times": ["structure search with the learned potential PET-MAD (155 atoms): 824 s on 16 vCPUs (AMD EPYC).", "r²SCAN relaxation in our DFT code (155 atoms): 262 s on 16 vCPUs (AMD EPYC).", "r²SCAN single point in our DFT code (155 atoms): 1,129 s on 16 vCPUs (Intel Xeon)."]}